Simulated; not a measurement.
{"formula": "MnSc2Se2S2", "space_group": "Cm", "property": "shifts of the vibrations at Γ with pressure", "method": {"name": "harmonic modes at Γ, from force constants by displacements in r²SCAN, in cells with 2% less and more volume, with the shape and atoms relaxed, in the same magnetic order", "program": "The DFT code, with our own scripts for the modes and their slopes", "known_error": "We haven't tested a magnet's slopes against measurement, but in 14 insulators without moments, half of 62 measured slopes, all under 10 cm⁻¹ per GPa, were met within 0.4."}, "notes": ["A Grüneisen parameter is −d ln ν/d ln V, and a slope is that times the frequency over the bulk modulus, both at zero pressure and 0 K.", "In our tests, two codes' Grüneisen parameters differed by up to 0.15 for lines above 170 cm⁻¹, and mostly by up to 0.4 for those from 90 to 150, and none under 90 was compared. For a line near 90 cm⁻¹ that pressure softens fast, they were −5.9 and −4.4.", "Polar modes are taken at their transverse frequencies.", "The cell's angles change too, so the axes' changes needn't add up to the volume's.", "The remaining notes are on the crystal's structure and ground state.", "r²SCAN can choose the wrong magnetic order, or give one to a crystal that really has none."], "caution": "The crystal's structure or ground state is in some doubt; see the notes after the results.", "values": {"highest_mode_slope_cm-1_per_GPa": 5.6, "highest_mode_gruneisen_parameter": 1.03, "least_gruneisen_parameter_of_modes_from_50_cm-1": 0.6, "modes": [{"frequency_cm-1": 84, "symmetry": "A″", "allowed_in": "Raman and infrared", "gruneisen_parameter": 4.2, "slope_cm-1_per_GPa": 5.8, "kinetic_energy_and_motion": "Mn 77%"}, {"frequency_cm-1": 115, "symmetry": "A′", "allowed_in": "Raman and infrared", "gruneisen_parameter": 0.6, "slope_cm-1_per_GPa": 1.2, "kinetic_energy_and_motion": "Se 41%, Sc 25%, Mn 20%"}, {"frequency_cm-1": 121, "symmetry": "A″", "allowed_in": "Raman and infrared", "gruneisen_parameter": 0.7, "slope_cm-1_per_GPa": 1.3, "kinetic_energy_and_motion": "Sc 52%, Se 27%, S 21%"}, {"frequency_cm-1": 138, "symmetry": "A″", "allowed_in": "Raman and infrared", "gruneisen_parameter": 1.7, "slope_cm-1_per_GPa": 3.9, "kinetic_energy_and_motion": "Se 93%"}, {"frequency_cm-1": 139, "symmetry": "A′", "allowed_in": "Raman and infrared", "gruneisen_parameter": 2.3, "slope_cm-1_per_GPa": 5.2, "kinetic_energy_and_motion": "Mn 69%, Sc 21%"}, {"frequency_cm-1": 142, "symmetry": "A′", "allowed_in": "Raman and infrared", "gruneisen_parameter": 0.8, "slope_cm-1_per_GPa": 1.9, "kinetic_energy_and_motion": "Se 80%"}, {"frequency_cm-1": 163, "symmetry": "A′", "allowed_in": "Raman and infrared", "gruneisen_parameter": 1.6, "slope_cm-1_per_GPa": 4.3, "kinetic_energy_and_motion": "Se 40%, Mn 28%, Sc 22%"}, {"frequency_cm-1": 167, "symmetry": "A′", "allowed_in": "Raman and infrared", "gruneisen_parameter": 1.2, "slope_cm-1_per_GPa": 3.2, "kinetic_energy_and_motion": "Se 71%, S 16%"}, {"frequency_cm-1": 186, "symmetry": "A″", "allowed_in": "Raman and infrared", "gruneisen_parameter": 2.77, "slope_cm-1_per_GPa": 8.5, "kinetic_energy_and_motion": "S 84%; stretches Sc–S and Mn–S"}, {"frequency_cm-1": 189, "symmetry": "A′", "allowed_in": "Raman and infrared", "gruneisen_parameter": 1.38, "slope_cm-1_per_GPa": 4.3, "kinetic_energy_and_motion": "S 52%, Mn 25%"}, {"frequency_cm-1": 199, "symmetry": "A″", "allowed_in": "Raman and infrared", "gruneisen_parameter": 1.26, "slope_cm-1_per_GPa": 4.1, "kinetic_energy_and_motion": "Sc 74%, Se 24%"}, {"frequency_cm-1": 211, "symmetry": "A′", "allowed_in": "Raman and infrared", "gruneisen_parameter": 1.48, "slope_cm-1_per_GPa": 5.1, "kinetic_energy_and_motion": "Sc 62%, Se 32%"}, {"frequency_cm-1": 227, "symmetry": "A′", "allowed_in": "Raman and infrared", "gruneisen_parameter": 1.06, "slope_cm-1_per_GPa": 4.0, "kinetic_energy_and_motion": "S 69%, Sc 22%; stretches Sc–S"}, {"frequency_cm-1": 249, "symmetry": "A″", "allowed_in": "Raman and infrared", "gruneisen_parameter": 1.12, "slope_cm-1_per_GPa": 4.6, "kinetic_energy_and_motion": "S 73%, Sc 27%; stretches Sc–S"}, {"frequency_cm-1": 268, "symmetry": "A′", "allowed_in": "Raman and infrared", "gruneisen_parameter": 1.16, "slope_cm-1_per_GPa": 5.1, "kinetic_energy_and_motion": "S 75%; stretches Sc–S"}, {"frequency_cm-1": 291, "symmetry": "A′", "allowed_in": "Raman and infrared", "gruneisen_parameter": 1.37, "slope_cm-1_per_GPa": 6.6, "kinetic_energy_and_motion": "S 48%, Sc 46%; stretches Sc–S"}, {"frequency_cm-1": 297, "symmetry": "A′", "allowed_in": "Raman and infrared", "gruneisen_parameter": 0.9, "slope_cm-1_per_GPa": 4.4, "kinetic_energy_and_motion": "Sc 64%, S 22%"}, {"frequency_cm-1": 328, "symmetry": "A′", "allowed_in": "Raman and infrared", "gruneisen_parameter": 1.03, "slope_cm-1_per_GPa": 5.6, "kinetic_energy_and_motion": "S 50%, Sc 46%; stretches Sc–S"}], "bulk_modulus_GPa": 61, "percent_change_of_axes_for_1_percent_of_volume": {"a": 0.44, "b": 0.31, "c": 0.3}}, "structure": {"cell": {"a": 13.877, "b": 3.757, "c": 6.545, "beta": 117.58}, "sites": [["Mn", "2a", 0, 0, 0], ["Sc", "2a", 0.262, 0, 0.3071], ["Sc", "2a", 0.7312, 0, 0.7543], ["Se", "2a", 0.1135, 0, 0.4644], ["Se", "2a", 0.369, 0, 0.053], ["S", "2a", 0.6335, 0, 0.0099], ["S", "2a", 0.867, 0, 0.5789]], "relaxed_in": "r²SCAN", "starting_structure": "a calculated one, made by putting other elements into a structure from the Materials Project or the Crystallography Open Database and relaxing it with the learned potential PET-OMat"}, "ground_state": {"method": "r²SCAN", "program": "dft", "energy_above_hull_meV_per_atom": 32, "magnetic_order": "antiferromagnetic"}, "notes_on_the_results": {"notes": ["A separate calculation of its harmonic spectrum, by frozen waves, found no imaginary mode at its own wavevectors.", "The remaining notes are on the crystal's structure and ground state.", "Without a U, the gap in r²SCAN of a compound with moments on an open d shell can be several times too narrow."]}, "run_times": {"this_property": ["r²SCAN relaxation in a fixed cell, 7 runs (14 atoms, 120 k-points, spin-polarised): from 40 s (3 steps) to 63 s (5 steps) on 16 vCPUs (AMD EPYC), summing to 6.4 min.", "r²SCAN finite-difference Γ-point phonons with their ground state, 3 runs (14 atoms, 80 k-points, spin-polarised): 3.0 to 7.1 min each on 16 vCPUs, summing to 17 min.", "Together these used 6.2 vCPU-hours."]}}